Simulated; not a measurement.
{"formula": "Na2BeSiSe4", "space_group": "I-4", "property": "spin–orbit splittings at the band edges", "method": {"name": "r²SCAN with spin–orbit coupling", "program": "dft", "known_error": "In our tests on 11 semiconductors with no atom heavier than tellurium, r²SCAN's split-off energies were typically 5% under the measured ones (in Carrier and Wei, arXiv:cond-mat/0403409), while its gaps are usually too narrow, and its spin splittings have had only one test against measurement (Sakano et al., arXiv:1205.3005)."}, "notes": ["The bands, and so the gap, were made self-consistent with spin–orbit coupling, with no atom moved.", "Coordinates of k are in the reciprocal axes of the conventional cell.", "The remaining notes are on the crystal's structure and ground state.", "The gap in r²SCAN is typically 20 to 30% too narrow, by our tests."], "caution": "Some of these results are doubtful; see the notes after them.", "structure": {"cell": {"a": 6.499, "c": 8.896}, "sites": [["Na", "2a", 0, 0, 0], ["Na", "2c", 0, 0.5, 0.25], ["Be", "2b", 0, 0, 0.5], ["Si", "2d", 0, 0.5, 0.75], ["Se", "8g", 0.1713, 0.253, 0.6171]], "relaxed_in": "r²SCAN", "starting_structure": "a calculated one from the Alexandria database"}, "values": {"r²SCAN_gap_without_the_coupling_eV": 3.35, "r²SCAN_gap_with_the_coupling_eV": 3.3, "valence_top_at": "near k = (0.02, 0, 0)", "conduction_bottom_at": "Γ", "valence_spin_splitting_meV": 7, "valence_spin_splitting_coefficient_α_eV_Å": 0.18, "conduction_spin_splitting_meV": 0, "conduction_spin_splitting_coefficient_α_eV_Å": "under 0.05"}, "ground_state": {"method": "r²SCAN", "program": "dft", "energy_above_hull_meV_per_atom": 26, "magnetic_order": "none"}, "notes_on_the_results": {"notes": ["Without the coupling, the valence edge at Γ has three levels within 570 meV. With it, the second pair of levels there lies 490 meV lower than the first, and the third 781 meV lower. The closest fit to one threefold level has a split-off energy of 375 meV. That doesn't count as a value, since levels so far apart may be unrelated, and fit by chance.", "Without the coupling, the conduction edge isn't a threefold level that lies clear of the other bands, so it gets no split-off energy.", "Spins at the valence edge: the band's two branches lie 7.3 meV apart. The edge lies 0.020 Å⁻¹ from Γ, where time reversal makes them meet, and 1.7 meV higher than the band there. Near Γ they part by 2αk, with a linear coefficient α of 0.18 eV Å across [0 0 1] and next to nothing along it. The spins turn the opposite way to k as k goes round the point, in Dresselhaus's pattern. Their component along any one axis makes up at most 50% of their squared length, with each direction of k weighted by its splitting squared. Rashba's pattern makes up 0% of the spins' squared length, with the same weights.", "Spins at the conduction edge: the band's two branches lie within 1 meV of each other. Near Γ they have no splitting that is linear in k, or one with a coefficient under 0.05 eV Å. The fit gives about 0.029, which is too small to be resolved here."]}, "run_times": {"this_property": ["r²SCAN+SOC single point with band energies (8 atoms, 4×4×4 k-mesh, with a search for the band edges over many further k-points): 16 s on 16 vCPUs (Intel Xeon)."]}}